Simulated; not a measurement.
{"material": "amorphous Si₁O₀.₄₄N₁.₀₄ on 4H-SiC", "family": "amorphous insulators on GaN and silicon carbide", "design": {"channel": "4H-SiC", "host": "Si", "guest": "Si", "share": 0.4, "nitrogen": 0.7}, "what": "one periodic stack of amorphous Si₁O₀.₄₄N₁.₀₄ and 4H-SiC(0001), with two interfaces", "formula": "C120H24N58O25Si170", "method": "Quenched from the melt with the learned potential PET-MAD, and partly relaxed in r²SCAN with the channel's inner planes held. The barriers use this stack's line-up, HSE06 edges for the channel, and dielectric-dependent PBE0 edges for the vibrating glass. The channel is two mirrored halves, whose backs are capped with hydrogen and face each other across a gap.", "check_against_measurements": {"summary": "Barriers for holes were compared with 18 photoemission values from three groups, mostly of simple oxides on GaN. A change of insulator within one group's values was 0.63 eV off, against 1.03 eV for predicting no change, but among the metal oxides alone it was hardly better than predicting no change. Barriers for electrons failed the same check (1.6 eV off, no better than no change), and oxynitrides, the interface's own dipole and the other properties are unchecked.", "properties": {"barrier for holes": {"bar": "missed, with an error in a change of 0.63 eV, where 0.5 was allowed and predicting no change gives 1.03", "least_change_taken_as_resolved": "0.65 eV"}}, "failed": {"barrier for electrons": "an error in a change of 1.63 eV, against a bar of 0.50 and 1.60 for predicting no change"}}, "known_limit": "Against 12 measured cases on GaN and SiC, ten of this method's conduction edges were within about 0.8 eV, as often high as low. MgO's was about 3 eV too low, and that of an oxide of Al and Ti 1.5 eV too high. So a change in the barrier for electrons between insulators was no better than predicting none.", "caveats": ["By our own rule, a cell is partly crystallised if its cations' strongest Bragg peak is over half a perfect crystal's. Glassy ones have 0.15 to 0.4 of it, and some lie between.", "The hybrid's gaps of these glasses can miss those of real films by about 2 eV either way. Silica's is 9.9 eV against a measured 8.9 (Afanas'ev and Stesmans, 2000), and MgO's barriers on GaN are 2.3 eV for holes and 0.1 for electrons, against a measured 1.2 and 2.8 (Supardan and colleagues, 2019)."], "quench_ps": 13.8, "partly_crystallised": false, "strongest_bragg_peak_of_the_cations": 0.206, "barriers_ev": {"electrons": 2.653, "holes": -0.002}, "r2scan_gap_at_one_k_point_ev": 0.595, "largest_force_left_ev_angstrom": 0.073, "structure_from_learned_potential": {"lattice_angstrom": [[9.228, 5.328, 0.0], [-9.228, 5.328, 0.0], [0.0, 0.0, 45.88]], "sites_fractional": [["Si", 0.9981, 0.5005, 0.5907], ["Si", 0.1627, 0.8394, 0.5965], ["Si", 0.9954, 0.9941, 0.5981], ["Si", 0.162, 0.3285, 0.5983], ["Si", 0.3348, 0.6722, 0.6002], ["Si", 0.3316, 0.1665, 0.5901], ["Si", 0.5052, 0.5059, 0.6], ["Si", 0.6652, 0.8327, 0.5968], ["Si", 0.5003, 0.0069, 0.5991], ["Si", 0.6601, 0.3293, 0.5984], ["Si", 0.8295, 0.6708, 0.5955], ["Si", 0.8245, 0.1578, 0.6011], ["C", 0.166, 0.6696, 0.5844], ["C", 0.3333, 0.0007, 0.5822], ["C", 0.163, 0.1642, 0.5833], ["C", 0.3306, 0.5003, 0.5869], ["C", 0.4985, 0.8374, 0.5847], ["C", 0.4982, 0.335, 0.5838], ["C", 0.6643, 0.6679, 0.5816], ["C", 0.8328, 0.0005, 0.5839], ["C", 0.6666, 0.1675, 0.5847], ["C", 0.829, 0.4991, 0.585], ["C", 0.9976, 0.8334, 0.5825], ["C", 0.995, 0.3306, 0.5851], ["Si", 0.1674, 0.6675, 0.5421], ["Si", 0.3338, 1.0, 0.5414], ["Si", 0.1657, 0.1661, 0.5417], ["Si", 0.3336, 0.501, 0.5439], ["Si", 0.5, 0.8341, 0.5432], ["Si", 0.5001, 0.3342, 0.542], ["Si", 0.666, 0.6674, 0.5419], ["Si", 0.8328, 0.9998, 0.5429], ["Si", 0.6668, 0.1658, 0.5432], ["Si", 0.8319, 0.4995, 0.5421], ["Si", 0.9992, 0.834, 0.5419], ["Si", 0.9987, 0.332, 0.5425], ["C", 0.1667, 0.5, 0.5288], ["C", 0.3333, 0.8333, 0.5288], ["C", 0.1667, 1.0, 0.5288], ["C", 0.3333, 0.3333, 0.5288], ["C", 0.5, 0.6667, 0.5288], ["C", 0.5, 0.1667, 0.5288], ["C", 0.6667, 0.5, 0.5288], ["C", 0.8333, 0.8333, 0.5288], ["C", 0.6667, 1.0, 0.5288], ["C", 0.8333, 0.3333, 0.5288], ["C", 0.0, 0.6667, 0.5288], ["C", 0.0, 0.1667, 0.5288], ["Si", 0.1667, 0.5, 0.4875], ["Si", 0.3333, 0.8333, 0.4875], ["Si", 0.1667, 1.0, 0.4875], ["Si", 0.3333, 0.3333, 0.4875], ["Si", 0.5, 0.6667, 0.4875], ["Si", 0.5, 0.1667, 0.4875], ["Si", 0.6667, 0.5, 0.4875], ["Si", 0.8333, 0.8333, 0.4875], ["Si", 0.6667, 1.0, 0.4875], ["Si", 0.8333, 0.3333, 0.4875], ["Si", 0.0, 0.6667, 0.4875], ["Si", 0.0, 0.1667, 0.4875], ["C", 0.1667, 0.6667, 0.4738], ["C", 0.3333, 0.0, 0.4738], ["C", 0.1667, 0.1667, 0.4738], ["C", 0.3333, 0.5, 0.4738], ["C", 0.5, 0.8333, 0.4738], ["C", 0.5, 0.3333, 0.4738], ["C", 0.6667, 0.6667, 0.4738], ["C", 0.8333, 0.0, 0.4738], ["C", 0.6667, 0.1667, 0.4738], ["C", 0.8333, 0.5, 0.4738], ["C", 0.0, 0.8333, 0.4738], ["C", 0.0, 0.3333, 0.4738], ["Si", 0.1667, 0.6667, 0.4327], ["Si", 0.3333, 0.0, 0.4327], ["Si", 0.1667, 0.1667, 0.4327], ["Si", 0.3333, 0.5, 0.4327], ["Si", 0.5, 0.8333, 0.4327], ["Si", 0.5, 0.3333, 0.4327], ["Si", 0.6667, 0.6667, 0.4327], ["Si", 0.8333, 0.0, 0.4327], ["Si", 0.6667, 0.1667, 0.4327], ["Si", 0.8333, 0.5, 0.4327], ["Si", 0.0, 0.8333, 0.4327], ["Si", 0.0, 0.3333, 0.4327], ["C", 1.0, 0.5, 0.4191], ["C", 0.1667, 0.8333, 0.4191], ["C", 0.0, 0.0, 0.4191], ["C", 0.1667, 0.3333, 0.4191], ["C", 0.3333, 0.6667, 0.4191], ["C", 0.3333, 0.1667, 0.4191], ["C", 0.5, 0.5, 0.4191], ["C", 0.6667, 0.8333, 0.4191], ["C", 0.5, 1.0, 0.4191], ["C", 0.6667, 0.3333, 0.4191], ["C", 0.8333, 0.6667, 0.4191], ["C", 0.8333, 0.1667, 0.4191], ["Si", 1.0, 0.5, 0.3778], ["Si", 0.1667, 0.8333, 0.3778], ["Si", 0.0, 0.0, 0.3778], ["Si", 0.1667, 0.3333, 0.3778], ["Si", 0.3333, 0.6667, 0.3778], ["Si", 0.3333, 0.1667, 0.3778], ["Si", 0.5, 0.5, 0.3778], ["Si", 0.6667, 0.8333, 0.3778], ["Si", 0.5, 1.0, 0.3778], ["Si", 0.6667, 0.3333, 0.3778], ["Si", 0.8333, 0.6667, 0.3778], ["Si", 0.8333, 0.1667, 0.3778], ["C", 0.1667, 0.6667, 0.364], ["C", 0.3333, 0.0, 0.364], ["C", 0.1667, 0.1667, 0.364], ["C", 0.3333, 0.5, 0.364], ["C", 0.5, 0.8333, 0.364], ["C", 0.5, 0.3333, 0.364], ["C", 0.6667, 0.6667, 0.364], ["C", 0.8333, 0.0, 0.364], ["C", 0.6667, 0.1667, 0.364], ["C", 0.8333, 0.5, 0.364], ["C", 0.0, 0.8333, 0.364], ["C", 0.0, 0.3333, 0.364], ["H", 0.1667, 0.6667, 0.3407], ["H", 0.3333, 0.0, 0.3407], ["H", 0.1667, 0.1667, 0.3407], ["H", 0.3333, 0.5, 0.3407], ["H", 0.5, 0.8333, 0.3407], ["H", 0.5, 0.3333, 0.3407], ["H", 0.6667, 0.6667, 0.3407], ["H", 0.8333, 0.0, 0.3407], ["H", 0.6667, 0.1667, 0.3407], ["H", 0.8333, 0.5, 0.3407], ["H", 0.0, 0.8333, 0.3407], ["H", 0.0, 0.3333, 0.3407], ["Si", 0.003, 0.5009, 0.0042], ["Si", 0.1797, 0.8367, 0.0002], ["Si", 0.0098, 0.0105, 0.0003], ["Si", 0.1755, 0.346, 0.0015], ["Si", 0.3461, 0.6791, 0.9984], ["Si", 0.3376, 0.1662, 0.0006], ["Si", 0.503, 0.51, 0.9962], ["Si", 0.6778, 0.8435, 0.9997], ["Si", 0.5188, 0.0071, 0.9997], ["Si", 0.6699, 0.3371, 0.9978], ["Si", 0.8484, 0.6786, 0.9972], ["Si", 0.8416, 0.1741, 0.0023], ["C", 0.174, 0.6681, 0.0141], ["C", 0.3459, 0.003, 0.0131], ["C", 0.1748, 0.1755, 0.0139], ["C", 0.3429, 0.5106, 0.0135], ["C", 0.51, 0.8394, 0.0144], ["C", 0.5041, 0.34, 0.0109], ["C", 0.6756, 0.672, 0.0104], ["C", 0.8411, 0.0063, 0.0143], ["C", 0.675, 0.1765, 0.0142], ["C", 0.8358, 0.5062, 0.0125], ["C", 0.0107, 0.841, 0.0132], ["C", 0.0061, 0.3373, 0.0156], ["Si", 0.1687, 0.667, 0.0553], ["Si", 0.3356, 0.0001, 0.0547], ["Si", 0.1679, 0.168, 0.0551], ["Si", 0.3356, 0.5023, 0.0546], ["Si", 0.5014, 0.8341, 0.055], ["Si", 0.5008, 0.3352, 0.0538], ["Si", 0.6681, 0.6672, 0.0536], ["Si", 0.834, 0.0004, 0.0552], ["Si", 0.6674, 0.1684, 0.0551], ["Si", 0.8327, 0.5013, 0.0546], ["Si", 0.0015, 0.8343, 0.0545], ["Si", 0.0009, 0.3336, 0.0562], ["C", 0.1667, 0.5, 0.0685], ["C", 0.3333, 0.8333, 0.0685], ["C", 0.1667, 1.0, 0.0685], ["C", 0.3333, 0.3333, 0.0685], ["C", 0.5, 0.6667, 0.0685], ["C", 0.5, 0.1667, 0.0685], ["C", 0.6667, 0.5, 0.0685], ["C", 0.8333, 0.8333, 0.0685], ["C", 0.6667, 1.0, 0.0685], ["C", 0.8333, 0.3333, 0.0685], ["C", 0.0, 0.6667, 0.0685], ["C", 0.0, 0.1667, 0.0685], ["Si", 0.1667, 0.5, 0.1098], ["Si", 0.3333, 0.8333, 0.1098], ["Si", 0.1667, 1.0, 0.1098], ["Si", 0.3333, 0.3333, 0.1098], ["Si", 0.5, 0.6667, 0.1098], ["Si", 0.5, 0.1667, 0.1098], ["Si", 0.6667, 0.5, 0.1098], ["Si", 0.8333, 0.8333, 0.1098], ["Si", 0.6667, 1.0, 0.1098], ["Si", 0.8333, 0.3333, 0.1098], ["Si", 0.0, 0.6667, 0.1098], ["Si", 0.0, 0.1667, 0.1098], ["C", 0.1667, 0.6667, 0.1235], ["C", 0.3333, 0.0, 0.1235], ["C", 0.1667, 0.1667, 0.1235], ["C", 0.3333, 0.5, 0.1235], ["C", 0.5, 0.8333, 0.1235], ["C", 0.5, 0.3333, 0.1235], ["C", 0.6667, 0.6667, 0.1235], ["C", 0.8333, 0.0, 0.1235], ["C", 0.6667, 0.1667, 0.1235], ["C", 0.8333, 0.5, 0.1235], ["C", 0.0, 0.8333, 0.1235], ["C", 0.0, 0.3333, 0.1235], ["Si", 0.1667, 0.6667, 0.1646], ["Si", 0.3333, 0.0, 0.1646], ["Si", 0.1667, 0.1667, 0.1646], ["Si", 0.3333, 0.5, 0.1646], ["Si", 0.5, 0.8333, 0.1646], ["Si", 0.5, 0.3333, 0.1646], ["Si", 0.6667, 0.6667, 0.1646], ["Si", 0.8333, 0.0, 0.1646], ["Si", 0.6667, 0.1667, 0.1646], ["Si", 0.8333, 0.5, 0.1646], ["Si", 0.0, 0.8333, 0.1646], ["Si", 0.0, 0.3333, 0.1646], ["C", 1.0, 0.5, 0.1782], ["C", 0.1667, 0.8333, 0.1782], ["C", 0.0, 0.0, 0.1782], ["C", 0.1667, 0.3333, 0.1782], ["C", 0.3333, 0.6667, 0.1782], ["C", 0.3333, 0.1667, 0.1782], ["C", 0.5, 0.5, 0.1782], ["C", 0.6667, 0.8333, 0.1782], ["C", 0.5, 1.0, 0.1782], ["C", 0.6667, 0.3333, 0.1782], ["C", 0.8333, 0.6667, 0.1782], ["C", 0.8333, 0.1667, 0.1782], ["Si", 1.0, 0.5, 0.2195], ["Si", 0.1667, 0.8333, 0.2195], ["Si", 0.0, 0.0, 0.2195], ["Si", 0.1667, 0.3333, 0.2195], ["Si", 0.3333, 0.6667, 0.2195], ["Si", 0.3333, 0.1667, 0.2195], ["Si", 0.5, 0.5, 0.2195], ["Si", 0.6667, 0.8333, 0.2195], ["Si", 0.5, 1.0, 0.2195], ["Si", 0.6667, 0.3333, 0.2195], ["Si", 0.8333, 0.6667, 0.2195], ["Si", 0.8333, 0.1667, 0.2195], ["C", 0.1667, 0.6667, 0.2333], ["C", 0.3333, 0.0, 0.2333], ["C", 0.1667, 0.1667, 0.2333], ["C", 0.3333, 0.5, 0.2333], ["C", 0.5, 0.8333, 0.2333], ["C", 0.5, 0.3333, 0.2333], ["C", 0.6667, 0.6667, 0.2333], ["C", 0.8333, 0.0, 0.2333], ["C", 0.6667, 0.1667, 0.2333], ["C", 0.8333, 0.5, 0.2333], ["C", 0.0, 0.8333, 0.2333], ["C", 0.0, 0.3333, 0.2333], ["H", 0.1667, 0.6667, 0.2566], ["H", 0.3333, 0.0, 0.2566], ["H", 0.1667, 0.1667, 0.2566], ["H", 0.3333, 0.5, 0.2566], ["H", 0.5, 0.8333, 0.2566], ["H", 0.5, 0.3333, 0.2566], ["H", 0.6667, 0.6667, 0.2566], ["H", 0.8333, 0.0, 0.2566], ["H", 0.6667, 0.1667, 0.2566], ["H", 0.8333, 0.5, 0.2566], ["H", 0.0, 0.8333, 0.2566], ["H", 0.0, 0.3333, 0.2566], ["O", 0.507, 0.0209, 0.8637], ["Si", 0.4212, 0.0092, 0.8945], ["N", 0.1165, 0.0021, 0.6868], ["N", 0.6837, 0.8581, 0.9617], ["O", 0.5997, 0.7458, 0.7345], ["N", 0.0209, 0.02, 0.9631], ["O", 0.6636, 0.3314, 0.9615], ["O", 0.5202, 0.1177, 0.9211], ["Si", 0.0632, 0.2262, 0.7159], ["O", 0.0441, 0.3558, 0.7301], ["O", 0.9827, 0.4825, 0.9671], ["N", 0.8302, 0.1347, 0.638], ["Si", 0.1308, 0.7032, 0.6922], ["N", 0.7964, 0.5509, 0.7211], ["Si", 0.9919, 0.1449, 0.6493], ["N", 0.3737, 0.8402, 0.9065], ["N", 0.6518, 0.1545, 0.8134], ["Si", 0.5679, 0.5146, 0.7949], ["N", 0.0068, 0.3398, 0.9139], ["Si", 0.0238, 0.651, 0.9511], ["Si", 0.0863, 0.9842, 0.725], ["Si", 0.7776, 0.1282, 0.6771], ["N", 0.0199, 0.0888, 0.7421], ["Si", 0.9461, 0.6613, 0.7424], ["N", 0.3486, 0.3195, 0.8622], ["Si", 0.6234, 0.2889, 0.9273], ["N", 0.3758, 0.7124, 0.9605], ["Si", 0.2529, 0.1318, 0.8552], ["Si", 0.5571, 0.1912, 0.6587], ["Si", 0.689, 0.1752, 0.7769], ["O", 0.8424, 0.8626, 0.7777], ["Si", 0.9546, 0.869, 0.9404], ["Si", 0.3716, 0.9784, 0.7523], ["N", 0.165, 0.4087, 0.8324], ["N", 0.7562, 0.0695, 0.7618], ["Si", 0.6369, 0.7982, 0.6993], ["N", 0.5423, 0.5233, 0.6351], ["O", 0.6685, 0.8168, 0.6321], ["O", 0.1766, 0.7235, 0.8236], ["N", 0.5498, 0.3761, 0.9081], ["O", 0.1677, 0.5788, 0.6811], ["Si", 0.3217, 0.5984, 0.6682], ["N", 0.7394, 0.741, 0.6809], ["N", 0.5701, 0.7534, 0.9081], ["O", 0.0819, 0.5127, 0.7771], ["N", 0.2, 0.5996, 0.8709], ["N", 0.6753, 0.2017, 0.6832], ["Si", 0.5121, 0.1276, 0.8373], ["N", 0.9616, 0.1755, 0.6844], ["N", 0.6996, 0.6482, 0.8152], ["Si", 0.1933, 0.8825, 0.8138], ["N", 0.952, 0.8106, 0.7285], ["O", 0.8499, 0.8545, 0.9143], ["Si", 0.0579, 0.8882, 0.6566], ["Si", 0.6722, 0.4148, 0.88], ["O", 0.8049, 0.3495, 0.7739], ["N", 0.2907, 0.872, 0.6838], ["Si", 0.9305, 0.4922, 0.7897], ["O", 0.7154, 0.5792, 0.8701], ["N", 0.6352, 0.3073, 0.8497], ["N", 0.5526, 0.1209, 0.7522], ["Si", 0.371, 0.3462, 0.6864], ["N", 0.4809, 0.5321, 0.9583], ["Si", 0.5307, 0.7113, 0.9453], ["O", 0.5658, 0.0198, 0.9649], ["Si", 0.8689, 0.7498, 0.7972], ["N", 0.88, 0.2332, 0.8582], ["N", 0.1767, 0.8651, 0.6329], ["O", 0.3123, 0.4424, 0.6676], ["N", 0.0121, 0.8603, 0.8203], ["O", 0.3208, 0.1385, 0.9655], ["N", 0.1106, 0.6324, 0.9231], ["Si", 0.3298, 0.8639, 0.6479], ["N", 0.7571, 0.0552, 0.9106], ["N", 0.4816, 0.0199, 0.6362], ["Si", 0.7407, 0.8901, 0.8962], ["Si", 0.6606, 0.6773, 0.8514], ["Si", 0.1857, 0.0991, 0.9434], ["Si", 0.8562, 0.7003, 0.6985], ["Si", 0.8938, 0.0355, 0.772], ["N", 0.1804, 0.8039, 0.9637], ["N", 0.765, 0.3447, 0.9021], ["N", 0.4537, 0.7077, 0.6916], ["N", 0.3335, 0.7029, 0.6371], ["O", 0.2981, 0.5682, 0.7428], ["N", 0.4011, 0.1923, 0.673], ["Si", 0.1219, 0.5565, 0.8379], ["Si", 0.1371, 0.5139, 0.9028], ["O", 0.6422, 0.3158, 0.6332], ["N", 0.8914, 0.6965, 0.9583], ["N", 0.9199, 0.6412, 0.7791], ["N", 0.4713, 0.6244, 0.8566], ["N", 0.0019, 0.9934, 0.6358], ["Si", 0.2806, 0.7665, 0.938], ["Si", 0.4028, 0.6786, 0.8881], ["O", 0.4151, 0.4478, 0.8106], ["N", 0.2626, 0.2614, 0.9245], ["N", 0.9903, 0.7168, 0.6755], ["N", 0.2671, 0.0213, 0.7303], ["Si", 0.6817, 0.6787, 0.6456], ["N", 0.3194, 0.056, 0.8292], ["Si", 0.376, 0.2741, 0.897], ["N", 0.0889, 0.6454, 0.7286], ["Si", 0.0, 0.3318, 0.9507], ["O", 0.264, 0.9088, 0.7811], ["N", 0.1645, 0.3698, 0.9644], ["O", 0.229, 0.269, 0.7084], ["Si", 0.6202, 0.465, 0.7306], ["N", 0.9414, 0.0934, 0.8096], ["N", 0.3035, 0.5321, 0.9125], ["Si", 0.1273, 0.5179, 0.7431], ["Si", 0.2906, 0.035, 0.6926], ["Si", 0.6195, 0.0092, 0.7347], ["N", 0.8515, 0.1827, 0.9644], ["Si", 0.3438, 0.4536, 0.8421], ["Si", 0.9433, 0.9665, 0.8361], ["O", 0.1164, 0.9486, 0.9238], ["N", 0.0792, 0.11, 0.8548], ["O", 0.1256, 0.284, 0.6322], ["O", 0.831, 0.6909, 0.6306], ["Si", 0.3109, 0.4271, 0.9402], ["Si", 0.784, 0.2941, 0.8366], ["Si", 0.4301, 0.7113, 0.729], ["Si", 0.845, 0.2353, 0.8951], ["N", 0.3235, 0.098, 0.8864], ["Si", 0.026, 0.2292, 0.8372], ["N", 0.5197, 0.4501, 0.7038], ["N", 0.9327, 0.4622, 0.8262], ["Si", 0.7099, 0.0279, 0.9482], ["N", 0.6922, 0.9788, 0.7021], ["N", 0.7784, 0.8625, 0.8589], ["N", 0.5863, 0.4502, 0.7655], ["N", 0.4394, 0.867, 0.7402]]}, "structure_after_r2scan": {"lattice_angstrom": [[9.228, 5.328, 0.0], [-9.228, 5.328, 0.0], [0.0, 0.0, 45.88]], "sites_fractional": [["Si", 0.997, 0.4985, 0.5912], ["Si", 0.1604, 0.8362, 0.5966], ["Si", 0.9939, 0.9915, 0.5983], ["Si", 0.1593, 0.3253, 0.5984], ["Si", 0.3328, 0.668, 0.6003], ["Si", 0.3302, 0.1648, 0.5905], ["Si", 0.5033, 0.503, 0.5998], ["Si", 0.6637, 0.8302, 0.5971], ["Si", 0.4975, 0.0029, 0.5995], ["Si", 0.6572, 0.3258, 0.5988], ["Si", 0.828, 0.6683, 0.5957], ["Si", 0.8222, 0.1547, 0.6014], ["C", 0.165, 0.6674, 0.5842], ["C", 0.3312, 0.9985, 0.5825], ["C", 0.1616, 0.1621, 0.5833], ["C", 0.3283, 0.4967, 0.5867], ["C", 0.4969, 0.8342, 0.5848], ["C", 0.4968, 0.3329, 0.5836], ["C", 0.6631, 0.6658, 0.5815], ["C", 0.8312, 0.9982, 0.584], ["C", 0.6642, 0.1646, 0.5848], ["C", 0.8271, 0.4965, 0.5852], ["C", 0.9959, 0.8309, 0.5824], ["C", 0.993, 0.3283, 0.5851], ["Si", 0.167, 0.667, 0.5423], ["Si", 0.3336, 1.0, 0.5417], ["Si", 0.1659, 0.1659, 0.5419], ["Si", 0.3331, 0.5001, 0.544], ["Si", 0.5001, 0.8337, 0.5434], ["Si", 0.4995, 0.3335, 0.5423], ["Si", 0.6659, 0.6673, 0.542], ["Si", 0.8324, 0.9992, 0.5431], ["Si", 0.6663, 0.1651, 0.5434], ["Si", 0.8317, 0.499, 0.5423], ["Si", 0.9989, 0.8337, 0.5421], ["Si", 0.9985, 0.332, 0.5426], ["C", 0.1667, 0.5, 0.5288], ["C", 0.3333, 0.8333, 0.5288], ["C", 0.1667, 1.0, 0.5288], ["C", 0.3333, 0.3333, 0.5288], ["C", 0.5, 0.6667, 0.5288], ["C", 0.5, 0.1667, 0.5288], ["C", 0.6667, 0.5, 0.5288], ["C", 0.8333, 0.8333, 0.5288], ["C", 0.6667, 1.0, 0.5288], ["C", 0.8333, 0.3333, 0.5288], ["C", 0.0, 0.6667, 0.5288], ["C", 0.0, 0.1667, 0.5288], ["Si", 0.1667, 0.5, 0.4875], ["Si", 0.3333, 0.8333, 0.4875], ["Si", 0.1667, 1.0, 0.4875], ["Si", 0.3333, 0.3333, 0.4875], ["Si", 0.5, 0.6667, 0.4875], ["Si", 0.5, 0.1667, 0.4875], ["Si", 0.6667, 0.5, 0.4875], ["Si", 0.8333, 0.8333, 0.4875], ["Si", 0.6667, 1.0, 0.4875], ["Si", 0.8333, 0.3333, 0.4875], ["Si", 0.0, 0.6667, 0.4875], ["Si", 0.0, 0.1667, 0.4875], ["C", 0.1667, 0.6667, 0.4738], ["C", 0.3333, 0.0, 0.4738], ["C", 0.1667, 0.1667, 0.4738], ["C", 0.3333, 0.5, 0.4738], ["C", 0.5, 0.8333, 0.4738], ["C", 0.5, 0.3333, 0.4738], ["C", 0.6667, 0.6667, 0.4738], ["C", 0.8333, 0.0, 0.4738], ["C", 0.6667, 0.1667, 0.4738], ["C", 0.8333, 0.5, 0.4738], ["C", 0.0, 0.8333, 0.4738], ["C", 0.0, 0.3333, 0.4738], ["Si", 0.1667, 0.6667, 0.4327], ["Si", 0.3333, 0.0, 0.4327], ["Si", 0.1667, 0.1667, 0.4327], ["Si", 0.3333, 0.5, 0.4327], ["Si", 0.5, 0.8333, 0.4327], ["Si", 0.5, 0.3333, 0.4327], ["Si", 0.6667, 0.6667, 0.4327], ["Si", 0.8333, 0.0, 0.4327], ["Si", 0.6667, 0.1667, 0.4327], ["Si", 0.8333, 0.5, 0.4327], ["Si", 0.0, 0.8333, 0.4327], ["Si", 0.0, 0.3333, 0.4327], ["C", 1.0, 0.5, 0.4191], ["C", 0.1667, 0.8333, 0.4191], ["C", 0.0, 0.0, 0.4191], ["C", 0.1667, 0.3333, 0.4191], ["C", 0.3333, 0.6667, 0.4191], ["C", 0.3333, 0.1667, 0.4191], ["C", 0.5, 0.5, 0.4191], ["C", 0.6667, 0.8333, 0.4191], ["C", 0.5, 1.0, 0.4191], ["C", 0.6667, 0.3333, 0.4191], ["C", 0.8333, 0.6667, 0.4191], ["C", 0.8333, 0.1667, 0.4191], ["Si", 1.0, 0.5, 0.3778], ["Si", 0.1667, 0.8333, 0.3778], ["Si", 0.0, 0.0, 0.3778], ["Si", 0.1667, 0.3333, 0.3778], ["Si", 0.3333, 0.6667, 0.3778], ["Si", 0.3333, 0.1667, 0.3778], ["Si", 0.5, 0.5, 0.3778], ["Si", 0.6667, 0.8333, 0.3778], ["Si", 0.5, 1.0, 0.3778], ["Si", 0.6667, 0.3333, 0.3778], ["Si", 0.8333, 0.6667, 0.3778], ["Si", 0.8333, 0.1667, 0.3778], ["C", 0.1667, 0.6667, 0.364], ["C", 0.3333, 0.0, 0.364], ["C", 0.1667, 0.1667, 0.364], ["C", 0.3333, 0.5, 0.364], ["C", 0.5, 0.8333, 0.364], ["C", 0.5, 0.3333, 0.364], ["C", 0.6667, 0.6667, 0.364], ["C", 0.8333, 0.0, 0.364], ["C", 0.6667, 0.1667, 0.364], ["C", 0.8333, 0.5, 0.364], ["C", 0.0, 0.8333, 0.364], ["C", 0.0, 0.3333, 0.364], ["H", 0.1667, 0.6667, 0.3407], ["H", 0.3333, 0.0, 0.3407], ["H", 0.1667, 0.1667, 0.3407], ["H", 0.3333, 0.5, 0.3407], ["H", 0.5, 0.8333, 0.3407], ["H", 0.5, 0.3333, 0.3407], ["H", 0.6667, 0.6667, 0.3407], ["H", 0.8333, 0.0, 0.3407], ["H", 0.6667, 0.1667, 0.3407], ["H", 0.8333, 0.5, 0.3407], ["H", 0.0, 0.8333, 0.3407], ["H", 0.0, 0.3333, 0.3407], ["Si", 0.9988, 0.4961, 0.0041], ["Si", 0.1744, 0.8317, 0.0001], ["Si", 0.0048, 0.0055, 0.0003], ["Si", 0.1708, 0.3412, 0.0016], ["Si", 0.3409, 0.6743, 0.9986], ["Si", 0.3326, 0.1607, 0.0004], ["Si", 0.498, 0.5046, 0.9963], ["Si", 0.6721, 0.8378, 0.9997], ["Si", 0.5142, 0.0026, 1.0], ["Si", 0.6652, 0.3321, 0.9978], ["Si", 0.8434, 0.6732, 0.9974], ["Si", 0.8363, 0.1689, 0.0022], ["C", 0.1693, 0.6639, 0.0143], ["C", 0.3417, 0.9987, 0.0132], ["C", 0.1708, 0.1712, 0.0139], ["C", 0.3384, 0.506, 0.0137], ["C", 0.5055, 0.8349, 0.0146], ["C", 0.4996, 0.3351, 0.0109], ["C", 0.6713, 0.6675, 0.0106], ["C", 0.8364, 0.0016, 0.0143], ["C", 0.6709, 0.1727, 0.0143], ["C", 0.8319, 0.5015, 0.0127], ["C", 0.0063, 0.8369, 0.0133], ["C", 0.0017, 0.3329, 0.0157], ["Si", 0.168, 0.6662, 0.0552], ["Si", 0.335, 0.9992, 0.0546], ["Si", 0.1674, 0.1675, 0.0549], ["Si", 0.3348, 0.5016, 0.0546], ["Si", 0.5007, 0.8333, 0.055], ["Si", 0.4998, 0.3342, 0.0537], ["Si", 0.6673, 0.6664, 0.0536], ["Si", 0.8333, 0.9997, 0.0551], ["Si", 0.6669, 0.1678, 0.0551], ["Si", 0.832, 0.5005, 0.0545], ["Si", 0.0008, 0.8336, 0.0544], ["Si", 0.0003, 0.333, 0.0561], ["C", 0.1667, 0.5, 0.0685], ["C", 0.3333, 0.8333, 0.0685], ["C", 0.1667, 1.0, 0.0685], ["C", 0.3333, 0.3333, 0.0685], ["C", 0.5, 0.6667, 0.0685], ["C", 0.5, 0.1667, 0.0685], ["C", 0.6667, 0.5, 0.0685], ["C", 0.8333, 0.8333, 0.0685], ["C", 0.6667, 1.0, 0.0685], ["C", 0.8333, 0.3333, 0.0685], ["C", 0.0, 0.6667, 0.0685], ["C", 0.0, 0.1667, 0.0685], ["Si", 0.1667, 0.5, 0.1098], ["Si", 0.3333, 0.8333, 0.1098], ["Si", 0.1667, 1.0, 0.1098], ["Si", 0.3333, 0.3333, 0.1098], ["Si", 0.5, 0.6667, 0.1098], ["Si", 0.5, 0.1667, 0.1098], ["Si", 0.6667, 0.5, 0.1098], ["Si", 0.8333, 0.8333, 0.1098], ["Si", 0.6667, 1.0, 0.1098], ["Si", 0.8333, 0.3333, 0.1098], ["Si", 0.0, 0.6667, 0.1098], ["Si", 0.0, 0.1667, 0.1098], ["C", 0.1667, 0.6667, 0.1235], ["C", 0.3333, 0.0, 0.1235], ["C", 0.1667, 0.1667, 0.1235], ["C", 0.3333, 0.5, 0.1235], ["C", 0.5, 0.8333, 0.1235], ["C", 0.5, 0.3333, 0.1235], ["C", 0.6667, 0.6667, 0.1235], ["C", 0.8333, 0.0, 0.1235], ["C", 0.6667, 0.1667, 0.1235], ["C", 0.8333, 0.5, 0.1235], ["C", 0.0, 0.8333, 0.1235], ["C", 0.0, 0.3333, 0.1235], ["Si", 0.1667, 0.6667, 0.1646], ["Si", 0.3333, 0.0, 0.1646], ["Si", 0.1667, 0.1667, 0.1646], ["Si", 0.3333, 0.5, 0.1646], ["Si", 0.5, 0.8333, 0.1646], ["Si", 0.5, 0.3333, 0.1646], ["Si", 0.6667, 0.6667, 0.1646], ["Si", 0.8333, 0.0, 0.1646], ["Si", 0.6667, 0.1667, 0.1646], ["Si", 0.8333, 0.5, 0.1646], ["Si", 0.0, 0.8333, 0.1646], ["Si", 0.0, 0.3333, 0.1646], ["C", 1.0, 0.5, 0.1782], ["C", 0.1667, 0.8333, 0.1782], ["C", 0.0, 0.0, 0.1782], ["C", 0.1667, 0.3333, 0.1782], ["C", 0.3333, 0.6667, 0.1782], ["C", 0.3333, 0.1667, 0.1782], ["C", 0.5, 0.5, 0.1782], ["C", 0.6667, 0.8333, 0.1782], ["C", 0.5, 1.0, 0.1782], ["C", 0.6667, 0.3333, 0.1782], ["C", 0.8333, 0.6667, 0.1782], ["C", 0.8333, 0.1667, 0.1782], ["Si", 1.0, 0.5, 0.2195], ["Si", 0.1667, 0.8333, 0.2195], ["Si", 0.0, 0.0, 0.2195], ["Si", 0.1667, 0.3333, 0.2195], ["Si", 0.3333, 0.6667, 0.2195], ["Si", 0.3333, 0.1667, 0.2195], ["Si", 0.5, 0.5, 0.2195], ["Si", 0.6667, 0.8333, 0.2195], ["Si", 0.5, 1.0, 0.2195], ["Si", 0.6667, 0.3333, 0.2195], ["Si", 0.8333, 0.6667, 0.2195], ["Si", 0.8333, 0.1667, 0.2195], ["C", 0.1667, 0.6667, 0.2333], ["C", 0.3333, 0.0, 0.2333], ["C", 0.1667, 0.1667, 0.2333], ["C", 0.3333, 0.5, 0.2333], ["C", 0.5, 0.8333, 0.2333], ["C", 0.5, 0.3333, 0.2333], ["C", 0.6667, 0.6667, 0.2333], ["C", 0.8333, 0.0, 0.2333], ["C", 0.6667, 0.1667, 0.2333], ["C", 0.8333, 0.5, 0.2333], ["C", 0.0, 0.8333, 0.2333], ["C", 0.0, 0.3333, 0.2333], ["H", 0.1667, 0.6667, 0.2566], ["H", 0.3333, 0.0, 0.2566], ["H", 0.1667, 0.1667, 0.2566], ["H", 0.3333, 0.5, 0.2566], ["H", 0.5, 0.8333, 0.2566], ["H", 0.5, 0.3333, 0.2566], ["H", 0.6667, 0.6667, 0.2566], ["H", 0.8333, 0.0, 0.2566], ["H", 0.6667, 0.1667, 0.2566], ["H", 0.8333, 0.5, 0.2566], ["H", 0.0, 0.8333, 0.2566], ["H", 0.0, 0.3333, 0.2566], ["O", 0.5014, 0.0106, 0.8645], ["Si", 0.4151, 0.9995, 0.8951], ["N", 0.1092, 0.9889, 0.6872], ["N", 0.6749, 0.8491, 0.9617], ["O", 0.5926, 0.7351, 0.7348], ["N", 0.0135, 0.012, 0.963], ["O", 0.6573, 0.3237, 0.9617], ["O", 0.5153, 0.1087, 0.9217], ["Si", 0.0547, 0.2125, 0.7166], ["O", 0.0349, 0.3411, 0.7309], ["O", 0.9755, 0.4744, 0.9671], ["N", 0.8258, 0.1287, 0.6381], ["Si", 0.123, 0.6893, 0.6923], ["N", 0.789, 0.5364, 0.7213], ["Si", 0.9868, 0.1379, 0.6497], ["N", 0.3655, 0.8317, 0.9071], ["N", 0.6436, 0.1399, 0.8139], ["Si", 0.56, 0.4971, 0.7951], ["N", 0.9993, 0.3296, 0.914], ["Si", 0.0158, 0.6426, 0.9509], ["Si", 0.0783, 0.9702, 0.7254], ["Si", 0.7702, 0.1189, 0.6777], ["N", 0.0104, 0.074, 0.7423], ["Si", 0.9385, 0.6462, 0.7427], ["N", 0.3399, 0.3052, 0.8624], ["Si", 0.6175, 0.2803, 0.9273], ["N", 0.3683, 0.7055, 0.9608], ["Si", 0.2448, 0.1173, 0.8557], ["Si", 0.5509, 0.1828, 0.6591], ["Si", 0.681, 0.1597, 0.7775], ["O", 0.8356, 0.8481, 0.7782], ["Si", 0.9453, 0.8606, 0.9404], ["Si", 0.363, 0.9636, 0.7528], ["N", 0.1578, 0.3952, 0.8326], ["N", 0.7464, 0.052, 0.7626], ["Si", 0.6302, 0.7883, 0.6997], ["N", 0.5392, 0.5194, 0.6348], ["O", 0.6661, 0.8122, 0.6323], ["O", 0.1698, 0.7093, 0.8238], ["N", 0.5421, 0.3651, 0.9082], ["O", 0.1602, 0.5659, 0.6805], ["Si", 0.3162, 0.5873, 0.6683], ["N", 0.7338, 0.7312, 0.6813], ["N", 0.5597, 0.743, 0.9079], ["O", 0.0764, 0.4995, 0.7776], ["N", 0.1952, 0.5866, 0.8711], ["N", 0.6717, 0.1966, 0.6829], ["Si", 0.5043, 0.1142, 0.8377], ["N", 0.9544, 0.1658, 0.6847], ["N", 0.6906, 0.6331, 0.8153], ["Si", 0.1848, 0.8682, 0.8142], ["N", 0.9453, 0.7961, 0.7289], ["O", 0.8389, 0.8431, 0.9146], ["Si", 0.051, 0.8773, 0.6568], ["Si", 0.6644, 0.403, 0.88], ["O", 0.8001, 0.3328, 0.7745], ["N", 0.2828, 0.8595, 0.6841], ["Si", 0.9239, 0.4772, 0.7902], ["O", 0.7084, 0.5674, 0.8703], ["N", 0.6275, 0.2945, 0.8501], ["N", 0.5445, 0.1054, 0.7528], ["Si", 0.3637, 0.3341, 0.6872], ["N", 0.4728, 0.5244, 0.9586], ["Si", 0.5214, 0.7026, 0.945], ["O", 0.5618, 0.0129, 0.9655], ["Si", 0.8609, 0.7342, 0.7974], ["N", 0.8726, 0.2198, 0.8584], ["N", 0.1716, 0.8559, 0.6331], ["O", 0.309, 0.4319, 0.6676], ["N", 0.0034, 0.8451, 0.8208], ["O", 0.3106, 0.1266, 0.9656], ["N", 0.1021, 0.623, 0.923], ["Si", 0.3244, 0.8543, 0.6484], ["N", 0.7498, 0.0446, 0.9107], ["N", 0.4766, 0.0112, 0.6366], ["Si", 0.7309, 0.8783, 0.8959], ["Si", 0.6526, 0.664, 0.8513], ["Si", 0.1772, 0.0893, 0.943], ["Si", 0.8487, 0.6868, 0.6989], ["Si", 0.8855, 0.0204, 0.7724], ["N", 0.1714, 0.7941, 0.9637], ["N", 0.7582, 0.3345, 0.9021], ["N", 0.4467, 0.6958, 0.6919], ["N", 0.3287, 0.6938, 0.6372], ["O", 0.2908, 0.5527, 0.7428], ["N", 0.393, 0.1807, 0.6732], ["Si", 0.1153, 0.5426, 0.8379], ["Si", 0.1293, 0.5038, 0.9031], ["O", 0.634, 0.3071, 0.6333], ["N", 0.8849, 0.6894, 0.9585], ["N", 0.9124, 0.6258, 0.7794], ["N", 0.463, 0.6088, 0.8566], ["N", 0.0007, 0.9888, 0.6361], ["Si", 0.2721, 0.7577, 0.938], ["Si", 0.3927, 0.6618, 0.8875], ["O", 0.4065, 0.4298, 0.8105], ["N", 0.2552, 0.2519, 0.9248], ["N", 0.9835, 0.7055, 0.6756], ["N", 0.2593, 0.0076, 0.7308], ["Si", 0.6784, 0.6735, 0.6459], ["N", 0.311, 0.0407, 0.8301], ["Si", 0.3684, 0.263, 0.8972], ["N", 0.0818, 0.6305, 0.7286], ["Si", 0.9932, 0.3223, 0.9506], ["O", 0.2558, 0.8945, 0.7816], ["N", 0.1578, 0.3632, 0.9647], ["O", 0.2201, 0.2564, 0.7086], ["Si", 0.6137, 0.4509, 0.7311], ["N", 0.9343, 0.0799, 0.8099], ["N", 0.2955, 0.5229, 0.9134], ["Si", 0.1203, 0.504, 0.7436], ["Si", 0.2834, 0.0228, 0.6932], ["Si", 0.6106, 0.993, 0.7356], ["N", 0.845, 0.1747, 0.9644], ["Si", 0.3361, 0.4383, 0.8419], ["Si", 0.9355, 0.9527, 0.8361], ["O", 0.1062, 0.9384, 0.9237], ["N", 0.0715, 0.0956, 0.855], ["O", 0.1184, 0.2782, 0.6321], ["O", 0.8288, 0.6884, 0.6308], ["Si", 0.3035, 0.4173, 0.9404], ["Si", 0.7758, 0.2801, 0.8368], ["Si", 0.422, 0.6975, 0.7294], ["Si", 0.8377, 0.224, 0.8951], ["N", 0.3167, 0.0868, 0.8872], ["Si", 0.0183, 0.2151, 0.8375], ["N", 0.5117, 0.4371, 0.7047], ["N", 0.9262, 0.4481, 0.8267], ["Si", 0.7031, 0.0191, 0.9482], ["N", 0.6839, 0.9691, 0.7023], ["N", 0.7691, 0.8495, 0.8589], ["N", 0.5808, 0.4317, 0.7661], ["N", 0.4296, 0.8514, 0.7409]]}, "definitions": "The barrier for holes is the channel's valence edge less the insulator's, and that for electrons is the insulator's conduction edge less the channel's. By our own rule, the glass's valence edge passes over one filled level for every 20 anions, which in oxides usually puts it 0.2 to 0.7 eV under the highest, and with nitrogen can put it further. Its conduction edge passes over up to as many empty levels that are spread over fewer than ten atoms.", "run_times": ["r²SCAN and HSE06 on the channel's crystal (8 atoms): 8 s on 16 vCPUs (Intel Xeon).", "melt, quench and vibrations of the glass with PET-MAD, 6 runs (129 atoms): 2,822 to 3,154 s each on 4 vCPUs (AMD EPYC).", "r²SCAN relaxation of the glass in the DFT code, 5 runs (129 atoms): 83 to 142 s each on 16 vCPUs (AMD EPYC, Intel Xeon).", "levels of the glass in the DFT code, once with HSE06 and twice with dielectric-dependent PBE0, 5 runs (129 atoms): 141 to 441 s each on 16 vCPUs (AMD EPYC, Intel Xeon).", "r²SCAN relaxation of the glass in the DFT code, with no result: 363 s on 16 vCPUs (Intel Xeon).", "melt and quench of the insulator on the channel with PET-MAD, 10 runs (301 atoms): 1,222 to 1,950 s each on 16 vCPUs (AMD EPYC).", "r²SCAN relaxation of the stack in the DFT code, 10 runs (397 atoms): 173 to 459 s each on 16 vCPUs (Intel Xeon)."]}